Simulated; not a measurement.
{"material": "amorphous Si₇₁Ca₂₉ oxide", "nominal_atomic_percent": {"Ca": 10.7, "O": 63.1, "Si": 26.2}, "how_its_cells_were_made": "The learned potential PET-MAD-S 1.6 cooled 6 melts of about 99 atoms (starting temperature 3900 to 4400 K) at 85 to 96 K/ps, with its pressure corrected to DFT's, to 45% of their starting temperature, and then to 300 K in a few ps. VASP, in r²SCAN+rVV10 without spin, then relaxed each glass's atoms and volume at 0 K. Springs kept the hot anions from pairing. So fast a quench leaves more disorder than a real glass has, and the composition may really crystallise or unmix.", "cells": 6, "density": {"method": "The volume that VASP's r²SCAN+rVV10 gave after the learned potential's quench.", "known_error": "It was 4% from the measured density (root mean square) in 45 oxide glasses and dense films.", "g_per_cm3": 2.58}, "thermal_conductivity": {"method": "Calculated by the harmonic theory of Allen and Feldman, in r²SCAN+rVV10 without spin, by our plane-wave PAW DFT code. That relaxed each cell's atoms again at its volume, to 0.003 eV/Å, and found its force constants by perturbation theory, at 500 eV and Γ. They were interpolated to 4×4×4 wavevectors, with the long-ranged forces of the Born charges. A mode's diffusivity sums its couplings to the others by the heat flux, and we gave that sum's delta function a Gaussian's standard deviation of 1.3 to 1.4 meV, which is four spacings of the lower half of the modes. The modes have Bose–Einstein statistics, and the structure is frozen at every temperature. Anharmonicity, the long free paths of sound waves, any electrons' heat and a film's interfaces are left out.", "known_error": "It usually reads low, and it failed its check on films. For about 55 bulk oxide glasses at room temperature, it gave a median 0.8 of the measured value, and 0.65 to 1.1 for eight in ten. About a quarter of those were measured as diffusivities, which we multiplied by our own heat capacities. For 19 oxide and nitride films the median was 0.8 too, but that range was 0.5 to 1.6, and it predicted the changes between one laboratory's films no better than assuming none. In–Zn and In–Ga–Zn oxides read 0.45 to 0.75, and no oxide of Hf or Zr could be checked. Other temperatures are nearly unchecked, and the cold values can be much lower still, as Si₃N₄'s was at 100 K.", "numerical_tests": "In tests on three to fourteen oxide cells each, other k-points, a higher cutoff or HSE06 moved the value at 300 K by under 2%. Twice the atoms moved Al₂O₃'s by 2%, and SiO₂'s by −1 ± 8%. VASP's force constants, with our own sum, agreed within 3% in two cells.", "at_300_k_w_per_m_k": 0.8, "its_standard_error_over_the_cells": 0.02, "by_cell_at_300_k_w_per_m_k": {"1": 0.754, "2": 0.817, "3": 0.832, "4": 0.755, "5": 0.808, "6": 0.836}, "thermal_diffusivity_at_300_k_mm2_per_s": 0.423, "by_temperature_w_per_m_k": {"100 K": 0.429, "150 K": 0.578, "200 K": 0.678, "250 K": 0.748, "300 K": 0.8, "400 K": 0.871, "500 K": 0.916, "600 K": 0.945}}, "minimum_thermal_conductivity": {"method": "Cahill and Pohl's formula, for comparison, with the speeds of sound from Voigt's averages of VASP's r²SCAN+rVV10 elastic constants. For those a learned potential proposed how the ions follow a strain.", "known_error": "For about 75 oxides and nitrides, the value at 300 K was a median 1.0 times the measured one, and 0.7 to 1.6 for eight in ten. Such cells' Young's moduli average about a fifth under the measured ones, so the speeds are probably a tenth low.", "longitudinal_and_transverse_speeds_km_per_s": [5.49, 3.15], "at_300_k_w_per_m_k": 0.99, "at_high_temperature_w_per_m_k": 1.1}, "thermodynamics": {"method": "Our harmonic sums over the same r²SCAN+rVV10 modes of our DFT code, at constant volume.", "known_error": "They weren't checked against measurements. They leave out anharmonicity, expansion, the glass transition and the configurational entropy.", "heat_capacity_j_per_g_k": {"100 K": 0.287, "150 K": 0.437, "200 K": 0.558, "250 K": 0.655, "300 K": 0.734, "400 K": 0.852, "500 K": 0.931, "600 K": 0.984}, "vibrational_entropy_at_300_k_j_per_k_and_mole_of_atoms": 16.1, "zero_point_energy_mev_per_atom": 93.7}, "vibrations": {"method": "Our sums over the same harmonic r²SCAN+rVV10 modes and Allen–Feldman diffusivities of our DFT code, with the cells pooled. A participation ratio is 1 where all atoms share a mode's energy equally.", "known_error": "They weren't checked against measurements. In four cells of various glasses, VASP's wavenumbers agreed within about 5 cm⁻¹ (root mean square). So small a cell describes the lowest band poorly, and overstates a localised mode's participation ratio.", "columns": ["per cent of the modes", "their mean diffusivity in mm²/s", "per cent of the conductivity at 300 K", "their mean participation ratio at Γ", "per cent of the infrared intensity at Γ, by the Born charges of every cell"], "by_wavenumber_per_cm": {"0 to 100": [7.0, 0.796, 20.3, 0.41, 0.5], "100 to 200": [14.6, 0.599, 30.8, 0.41, 2.3], "200 to 300": [14.2, 0.434, 20.2, 0.41, 4.8], "300 to 400": [12.9, 0.311, 11.8, 0.45, 5.9], "400 to 500": [12.2, 0.286, 8.9, 0.43, 11.2], "500 to 600": [5.7, 0.188, 2.3, 0.35, 3.3], "600 to 700": [4.3, 0.199, 1.5, 0.29, 2.5], "700 to 800": [5.5, 0.205, 1.6, 0.25, 4.9], "800 to 900": [3.7, 0.093, 0.4, 0.15, 5.6], "900 to 1000": [5.6, 0.105, 0.5, 0.12, 21.0], "1000 to 1100": [8.8, 0.208, 1.1, 0.21, 25.5], "1100 to 1200": [4.9, 0.223, 0.5, 0.13, 11.1], "1200 to 1300": [0.7, 0.128, 0.0, 0.04, 1.4]}}, "dielectric_response": {"method": "Perturbation theory in r²SCAN+rVV10 by our DFT code, on a shifted 2×2×2 mesh, with the ions' part from the harmonic modes at Γ. One soft mode can dominate that part in a cell, so these are medians over every cell.", "known_error": "These weren't themselves checked against measurements. In 356 oxide cells both constants were a median 2% above those of a method in VASP, whose static constant erred by about 25% against measured oxides. That one was 1.6 to 1.8 times too high for five of nine films with much La or Zr, and only 0.4 to 0.6 of the four highest measured constants, those of Nb₂O₅, SrTa₂O₆, LaLuO₃ and a bismuth borate.", "electronic_dielectric_constant": 2.46, "static_dielectric_constant": 6.52, "mean_born_charges_e": {"Ca": 2.34, "O": -1.69, "Si": 3.13}}, "run_times": ["r²SCAN+rVV10 relaxation, perturbation theory with a field and Allen–Feldman sums in our DFT code, 6 runs (98 to 100 atoms): 398 to 480 s each on 16 vCPUs (AMD EPYC)."]}